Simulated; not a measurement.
{"formula": "Ca2Ta2O7", "space_group": "Fd-3m", "property": "surface energy and band edges", "of": {"face": "(3 3 1)", "terminations": ["O, with 2 O at 0.19 Å beneath it as cut", "3 O, with O at 0.57 Å beneath it as cut"]}, "method": {"name": "r²SCAN on a slab", "program": "dft"}, "notes": ["The cut parts a slightly buckled plane of atoms, and a face that ends in the whole plane can have very different values.", "The cut breaks 11.8 Ca–O (2.26 to 2.65 Å) and 7.6 Ta–O (1.97 Å) bonds per nm², for the two new faces together.", "The slab's two sides differ, so its energy and stress are their means, and any pair of numbers is in the order of the terminations.", "The slab is bare and stoichiometric. A learned potential (PET-OMat) chose its cut.", "The values leave out spin–orbit coupling.", "The remaining notes are on the crystal's structure and ground state.", "A real form can lie above another if it is made at high pressure or temperature. DFT can also misrank two forms, as r²SCAN puts rutile above anatase, and hcp Co above bcc.", "The gap in r²SCAN is typically 20 to 30% too narrow, by our tests."], "caution": "Some of these results are doubtful; see the notes after them.", "structure": {"origin_choice": 2, "cell": {"a": 10.432}, "sites": [["Ca", "16c", 0, 0, 0], ["Ta", "16d", 0.5, 0.5, 0.5], ["O", "8a", 0.125, 0.125, 0.125], ["O", "48f", 0.4326, 0.125, 0.125]], "relaxed_in": "r²SCAN", "starting_structure": "a measured one from the Crystallography Open Database", "slab": {"atoms": 176, "thickness_A": 19.1, "surface_cell": {"a": 7.38, "b": 16.49, "gamma": 77.1}}}, "values": {"mean_surface_energy_J_per_m2": null, "ionisation_energy_eV": null, "electron_affinity_eV": null}, "ground_state": {"method": "r²SCAN", "program": "dft", "energy_above_hull_meV_per_atom": 15, "magnetic_order": "none"}, "notes_on_the_results": {"notes": ["As cut, the slab has an electric field inside, from a polar cut or from charge that passes between its sides, and it wasn't relaxed. Another termination of this face needn't have one. Such a field tilts a slab's levels, and makes its energy depend on its thickness. So its figures are unreliable, and none is given as a value.", "The remaining notes are on the crystal's structure and ground state.", "The crystal lies 15 meV per atom above another structure of this formula, one built by analogy with a form of Ca₂Nb₂O₇, in space group P2_1."], "on_the_method": {"known_error": "None applies, since it gives no value."}}, "run_times": {"this_property": ["The learned potential PET-OMat, first guess at the structure, which DFT may not use (22 atoms): 8 s on 4 vCPUs (AMD EPYC).", "The learned potential PET-OMat, screening and relaxations of candidate slabs, 5 runs (at most 128 atoms): from 87 s (1 face) to 5.2 min (7 faces) on 16 vCPUs (AMD EPYC), summing to 17 min.", "r²SCAN relaxation in a fixed cell, 5 runs (cell with vacuum): from 3.0 min (66 atoms, 6 k-points, 5 steps) to 90 min (132 atoms, 15 k-points, 8 steps) on 16 vCPUs (AMD EPYC), summing to 2.5 h.", "r²SCAN single point, 16 runs: from 10 s (22 atoms, 99 k-points) to 24 min (176 atoms, 9 k-points, cell with vacuum) on 16 vCPUs, summing to 88 min.", "r²SCAN single point, 6 runs: from 9 s (22 atoms, 48 k-points) to 99 s (66 atoms, 4 k-points, cell with vacuum) on 4 vCPUs (AMD EPYC), summing to 2.7 min.", "r²SCAN single point, 5 runs (cell with vacuum): from 14 min (132 atoms, 64 k-points) to 58 min (176 atoms, 32 k-points) on 32 vCPUs (AMD EPYC), summing to 2.2 h.", "r²SCAN single point with band energies (110 atoms, 6 k-points, bands at 14 k-points, cell with vacuum): 9.4 min on 16 vCPUs (AMD EPYC).", "r²SCAN single point with band energies (22 atoms, 3×3×3 k-mesh, bands at 1 k-point): 4 s on 4 vCPUs (AMD EPYC).", "r²SCAN single point with band energies (132 atoms, 40 k-points, bands at 17 k-points, cell with vacuum): 28 min on 32 vCPUs (AMD EPYC).", "HSE06 single point, 2 runs: 26 s (22 atoms, 3×3×3 k-mesh) and 23 min (66 atoms, 4 k-points, cell with vacuum) on 16 vCPUs (AMD EPYC).", "HSE06 single point (88 atoms, 6 k-points, cell with vacuum): 93 min on 32 vCPUs (AMD EPYC).", "Together these used 211 vCPU-hours.", "These runs were for 6 cuts of its faces together."]}}